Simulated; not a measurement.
{"formula": "Rb2Zn3SiP4", "space_group": "C222", "property": "band gap", "method": {"name": "HSE06, without phonons or spin–orbit coupling, but for the values that name the coupling", "program": "dft", "known_error": "In our tests on 150 semiconductors to which it gave 1 to 4 eV, HSE06 missed the measured gap by 0.3 eV on average, and was up to about 1 eV too narrow in ionic ones."}, "notes": ["Coordinates of k are in the reciprocal axes of the conventional cell."], "structure": {"cell": {"a": 5.599, "b": 14.415, "c": 5.586}, "sites": [["Rb", "4k", 0.25, 0.25, 0.2434], ["Zn", "2a", 0, 0, 0], ["Zn", "2b", 0, 0.5, 0], ["Zn", "2c", 0.5, 0, 0.5], ["Si", "2d", 0, 0, 0.5], ["P", "8l", 0.2318, 0.0969, 0.7314]], "relaxed_in": "r²SCAN", "starting_structure": "a calculated one, made by putting other elements into a structure from the Materials Project or the Crystallography Open Database and relaxing it with the learned potential PET-OMat"}, "values": {"band_gap_eV": 1.4, "gap_type": "direct", "valence_top_at": "Γ", "conduction_bottom_at": "Γ", "least_direct_gap_eV": 1.4, "band_gap_with_spin_orbit_eV": 1.4}, "ground_state": {"method": "r²SCAN", "program": "dft", "energy_above_hull_meV_per_atom": 18, "band_gap_eV": 0.88, "magnetic_order": "none"}, "notes_on_the_results": {"notes": ["The conduction bands are as low at the zone-boundary point k = (0, 1, 0), to within 0.01 eV.", "Spin–orbit coupling doesn't change the gap in r²SCAN on this structure, and so is taken not to change HSE06's."]}, "run_times": {"this_property": ["HSE06 single point with band energies (10 atoms, 90 k-points, bands at 6 k-points): 36 s on 16 vCPUs (Intel Xeon).", "r²SCAN+SOC single point with band energies (10 atoms, 64 k-points, with a search for the band edges over many further k-points): 23 s on 16 vCPUs (AMD EPYC).", "Together these used 16 vCPU-minutes.", "Of these, the runs added for a study of the band edges with spin–orbit coupling (methods run: r²SCAN+SOC) used 6.1 vCPU-minutes.", "A calculation may also rest on runs that weren't added for it."]}}